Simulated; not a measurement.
{"formula": "SmVO4", "space_group": "I4_1/a", "property": "Bader charges", "method": {"name": "r²SCAN, with Bader's analysis of the density", "program": "our DFT code", "known_error": "In our tests on ten compounds of lanthanides with 4f in the core, our DFT code's charge on the lanthanide was 0.03 to 0.08 e higher than VASP's, and no other element's differed by more."}, "notes": ["A Bader charge is not an oxidation state: in a salt it's usually smaller, and in an alloy it also counts how the atoms share the space.", "Our own script averages the atoms' charges, and gives any maximum of the density on a bond between two like atoms of a non-metal or metalloid to those atoms.", "The remaining notes are on the crystal's structure and ground state.", "A real form can lie above another if it is made at high pressure or temperature. DFT can also misrank two forms, as r²SCAN puts rutile above anatase, and hcp Co above bcc.", "Sm is calculated as trivalent, with its 4f electrons held in the core, so their moment and levels are left out. Its PAW file is pslibrary's, regenerated with an added f projector that was set by agreement with VASP.", "Sm's empty 4f level may really lie below the conduction band, and narrow the gap.", "The gap in r²SCAN is usually too narrow, unless a real 4f level lies inside it."], "structure": {"origin_choice": 2, "cell": {"a": 5.095, "c": 11.484}, "sites": [["Sm", "4a", 0, 0.25, 0.125], ["V", "4b", 0, 0.25, 0.625], ["O", "16f", 0.138, 0.0009, 0.2957]], "relaxed_in": "r²SCAN", "starting_structure": "a calculated one from the Materials Project"}, "values": {"mean_charges_e": {"Sm": 2.3, "V": 2.3, "O": -1.15}, "mean_basin_volumes_Å3": {"Sm": 14.7, "V": 7.0, "O": 13.2}}, "ground_state": {"method": "r²SCAN", "program": "our DFT code", "energy_above_hull_meV_per_atom": 21, "magnetic_order_without_4f_moments": "none"}, "notes_on_the_results": {"notes": ["The remaining notes are on the crystal's structure and ground state.", "The crystal lies 21 meV per atom above another structure of this formula, a measured one (COD 1527826) in space group I4_1/amd."]}, "run_times": {"this_property": ["Our DFT code, r²SCAN single point with Bader charges (12 atoms, 256 k-points): 10 s on 4 vCPUs (AMD EPYC)."]}}